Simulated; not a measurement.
{"material": "amorphous TiZnO₃ on GaN", "family": "amorphous insulators on GaN and silicon carbide", "design": {"channel": "GaN", "host": "Ti", "guest": "Zn", "share": 0.5, "nitrogen": 0}, "what": "one cell of amorphous TiZnO₃", "formula": "Ti23Zn23O69", "method": "Quenched from the melt with the learned potential PET-MAD, which also gave the vibrations, and relaxed with its cell in r²SCAN (our DFT code). The gap with vibrations is from one snapshot, so its difference from the gap at rest is noisy. A gap is at Γ. It passes over one filled level for every 20 anions, and up to as many empty ones that are spread over fewer than ten atoms. The optical permittivity is from r²SCAN in VASP.", "check_against_measurements": {"summary": "Barriers for holes were compared with 18 photoemission values from three groups, mostly of simple oxides on GaN. A change of insulator within one group's values was 0.63 eV off, against 1.03 eV for predicting no change, but among the metal oxides alone it was hardly better than predicting no change. Barriers for electrons failed the same check (1.6 eV off, no better than no change), and oxynitrides, the interface's own dipole and the other properties are unchecked.", "properties": {"barrier for holes": {"bar": "missed, with an error in a change of 0.63 eV, where 0.5 was allowed and predicting no change gives 1.03", "least_change_taken_as_resolved": "0.65 eV"}}, "failed": {"barrier for electrons": "an error in a change of 1.63 eV, against a bar of 0.50 and 1.60 for predicting no change"}}, "known_limit": "Against 12 measured cases on GaN and SiC, ten of this method's conduction edges were within about 0.8 eV, as often high as low. MgO's was about 3 eV too low, and that of an oxide of Al and Ti 1.5 eV too high. So a change in the barrier for electrons between insulators was no better than predicting none.", "caveats": ["By our own rule, a cell is partly crystallised if its cations' strongest Bragg peak is over half a perfect crystal's. Glassy ones have 0.15 to 0.4 of it, and some lie between.", "The hybrid's gaps of these glasses can miss those of real films by about 2 eV either way. Silica's is 9.9 eV against a measured 8.9 (Afanas'ev and Stesmans, 2000), and MgO's barriers on GaN are 2.3 eV for holes and 0.1 for electrons, against a measured 1.2 and 2.8 (Supardan and colleagues, 2019)."], "quench_ps": 15.9, "partly_crystallised": false, "density_g_cm3": 4.399, "optical_permittivity_zz": 4.605, "gap_ev": {"r2scan": 2.991, "hse06": 4.288, "dielectric_dependent_pbe0": 4.728, "dielectric_dependent_pbe0_with_vibrations": 4.74}, "cations": {"Ti": {"anions_around": 5.565, "median_bond_angstrom": 1.946}, "Zn": {"anions_around": 4.304, "median_bond_angstrom": 1.995}}, "largest_force_left_ev_angstrom": 0.034, "structure_from_learned_potential": {"lattice_angstrom": [[11.216, 0.0, 0.0], [0.0, 11.216, 0.0], [0.0, 0.0, 11.216]], "sites_fractional": [["O", 0.466, 0.5288, 0.8338], ["O", 0.432, 0.3447, 0.4085], ["O", 0.8806, 0.327, 0.0463], ["O", 0.0582, 0.6704, 0.2649], ["Ti", 0.8073, 0.1983, 0.4458], ["O", 0.5377, 0.6885, 0.0094], ["O", 0.2471, 0.123, 0.8268], ["Ti", 0.5309, 0.2897, 0.0446], ["Zn", 0.2826, 0.3646, 0.085], ["Ti", 0.6073, 0.545, 0.9178], ["O", 0.0861, 0.4842, 0.1054], ["Ti", 0.7006, 0.7638, 0.057], ["Zn", 0.9244, 0.9149, 0.918], ["O", 0.291, 0.0439, 0.0725], ["Ti", 0.6804, 0.0444, 0.913], ["O", 0.9543, 0.1097, 0.1702], ["Ti", 0.8076, 0.2221, 0.145], ["Zn", 0.7548, 0.9079, 0.4129], ["Ti", 0.1014, 0.097, 0.0985], ["Ti", 0.1799, 0.8843, 0.5266], ["O", 0.6068, 0.8062, 0.4217], ["O", 0.6886, 0.7364, 0.2112], ["O", 0.858, 0.8429, 0.0628], ["O", 0.8143, 0.0049, 0.817], ["Zn", 0.4402, 0.791, 0.3813], ["Zn", 0.8438, 0.4544, 0.3701], ["O", 0.4842, 0.6326, 0.3003], ["O", 0.6475, 0.1613, 0.7758], ["O", 0.8208, 0.2824, 0.289], ["O", 0.0637, 0.0213, 0.9521], ["O", 0.9112, 0.5979, 0.6978], ["Ti", 0.1263, 0.5215, 0.2732], ["O", 0.0968, 0.7347, 0.5272], ["Zn", 0.3897, 0.008, 0.685], ["Zn", 0.6071, 0.3742, 0.4639], ["O", 0.7668, 0.0863, 0.0395], ["Zn", 0.0429, 0.708, 0.7059], ["Zn", 0.4953, 0.8043, 0.8719], ["O", 0.0172, 0.1015, 0.7097], ["O", 0.5338, 0.1181, 0.9872], ["O", 0.7547, 0.6262, 0.9865], ["O", 0.3709, 0.2611, 0.9563], ["O", 0.2293, 0.9474, 0.6684], ["O", 0.3822, 0.5636, 0.6212], ["Ti", 0.5473, 0.5699, 0.6672], ["Zn", 0.4223, 0.4731, 0.2917], ["O", 0.4064, 0.1139, 0.2913], ["O", 0.0344, 0.9581, 0.5094], ["O", 0.2816, 0.6696, 0.8881], ["O", 0.8354, 0.3316, 0.7606], ["Zn", 0.4252, 0.7004, 0.1448], ["Zn", 0.6637, 0.3431, 0.7632], ["Zn", 0.8987, 0.9526, 0.6398], ["Zn", 0.6217, 0.8151, 0.6007], ["O", 0.9319, 0.8996, 0.3175], ["Zn", 0.0622, 0.3069, 0.468], ["O", 0.6335, 0.2385, 0.162], ["O", 0.2715, 0.6238, 0.1353], ["O", 0.0371, 0.3947, 0.6074], ["O", 0.6245, 0.3812, 0.9473], ["Ti", 0.2493, 0.6314, 0.539], ["Ti", 0.1829, 0.6082, 0.0055], ["O", 0.5411, 0.7301, 0.7258], ["Ti", 0.6551, 0.6441, 0.3539], ["O", 0.219, 0.9649, 0.3902], ["O", 0.2261, 0.248, 0.48], ["O", 0.1398, 0.252, 0.0389], ["O", 0.1769, 0.1417, 0.2603], ["O", 0.2902, 0.3675, 0.7247], ["O", 0.1236, 0.9455, 0.1884], ["O", 0.6647, 0.4818, 0.3397], ["O", 0.0583, 0.7207, 0.0001], ["O", 0.8298, 0.6378, 0.4022], ["Ti", 0.2986, 0.9938, 0.237], ["Ti", 0.3039, 0.5399, 0.7873], ["Ti", 0.2989, 0.2488, 0.3432], ["Zn", 0.9697, 0.7396, 0.3962], ["O", 0.4126, 0.9534, 0.8519], ["O", 0.4525, 0.4014, 0.1298], ["Ti", 0.9594, 0.4343, 0.7319], ["Zn", 0.8553, 0.1653, 0.7393], ["O", 0.0653, 0.3125, 0.8353], ["Ti", 0.0247, 0.3761, 0.9935], ["O", 0.7324, 0.0427, 0.3075], ["Ti", 0.2272, 0.2899, 0.8477], ["O", 0.6367, 0.6098, 0.5376], ["O", 0.8076, 0.3422, 0.5073], ["O", 0.6404, 0.8892, 0.9539], ["Ti", 0.6, 0.1221, 0.6163], ["Zn", 0.58, 0.1308, 0.298], ["O", 0.6265, 0.194, 0.4584], ["Ti", 0.1143, 0.0123, 0.7859], ["O", 0.2349, 0.5522, 0.4048], ["O", 0.3214, 0.7772, 0.5043], ["Zn", 0.3849, 0.3213, 0.5847], ["O", 0.9989, 0.5074, 0.8927], ["O", 0.9756, 0.1585, 0.4168], ["O", 0.3882, 0.8601, 0.2275], ["O", 0.7903, 0.095, 0.5816], ["Zn", 0.809, 0.6523, 0.5781], ["O", 0.2494, 0.3814, 0.2531], ["O", 0.4424, 0.1648, 0.6298], ["O", 0.5551, 0.9704, 0.6186], ["Ti", 0.0496, 0.0258, 0.3519], ["Zn", 0.832, 0.9711, 0.181], ["Ti", 0.3772, 0.0843, 0.9431], ["O", 0.6807, 0.5403, 0.7787], ["O", 0.7988, 0.8316, 0.5679], ["O", 0.0168, 0.4362, 0.3496], ["Zn", 0.9163, 0.639, 0.9539], ["O", 0.0168, 0.865, 0.7675], ["O", 0.1766, 0.5978, 0.6925], ["O", 0.5574, 0.3931, 0.6329], ["O", 0.2356, 0.4539, 0.9283], ["Zn", 0.039, 0.8004, 0.1527]]}, "structure_after_r2scan": {"lattice_angstrom": [[11.151, -0.163, -0.002], [-0.163, 11.166, 0.08], [-0.002, 0.08, 11.246]], "sites_fractional": [["O", 0.4658, 0.5244, 0.8371], ["O", 0.4379, 0.3451, 0.4036], ["O", 0.8785, 0.3294, 0.0425], ["O", 0.0584, 0.6736, 0.2628], ["Ti", 0.8068, 0.1957, 0.4387], ["O", 0.5366, 0.6827, 0.0135], ["O", 0.2473, 0.1226, 0.8277], ["Ti", 0.5325, 0.287, 0.0383], ["Zn", 0.2899, 0.3745, 0.0847], ["Ti", 0.6081, 0.5413, 0.9221], ["O", 0.0844, 0.4905, 0.102], ["Ti", 0.6976, 0.7631, 0.0568], ["Zn", 0.9201, 0.916, 0.9198], ["O", 0.289, 0.0418, 0.0731], ["Ti", 0.6777, 0.0396, 0.9124], ["O", 0.9509, 0.1137, 0.1659], ["Ti", 0.808, 0.221, 0.142], ["Zn", 0.7608, 0.9155, 0.4203], ["Ti", 0.1002, 0.1006, 0.1008], ["Ti", 0.1817, 0.8839, 0.5292], ["O", 0.611, 0.8089, 0.4247], ["O", 0.6886, 0.7454, 0.2135], ["O", 0.8605, 0.8428, 0.0663], ["O", 0.8106, 0.0013, 0.8168], ["Zn", 0.4415, 0.7932, 0.3847], ["Zn", 0.8408, 0.4554, 0.3612], ["O", 0.4878, 0.637, 0.3035], ["O", 0.6498, 0.1555, 0.7675], ["O", 0.8185, 0.2853, 0.2843], ["O", 0.063, 0.021, 0.9542], ["O", 0.9127, 0.5897, 0.6891], ["Ti", 0.1281, 0.5251, 0.2711], ["O", 0.095, 0.7345, 0.5289], ["Zn", 0.3905, 0.9992, 0.6888], ["Zn", 0.6149, 0.374, 0.4749], ["O", 0.7626, 0.0845, 0.04], ["Zn", 0.0396, 0.707, 0.7087], ["Zn", 0.4571, 0.7796, 0.8741], ["O", 0.0157, 0.0993, 0.7121], ["O", 0.5337, 0.1193, 0.9779], ["O", 0.7544, 0.6226, 0.9947], ["O", 0.3694, 0.2604, 0.9616], ["O", 0.2268, 0.9441, 0.6734], ["O", 0.3795, 0.5609, 0.6232], ["Ti", 0.5477, 0.5704, 0.6716], ["Zn", 0.4808, 0.4635, 0.281], ["O", 0.4047, 0.1207, 0.2862], ["O", 0.0375, 0.9601, 0.5129], ["O", 0.2975, 0.677, 0.8881], ["O", 0.8352, 0.3282, 0.753], ["Zn", 0.4276, 0.7038, 0.1515], ["Zn", 0.6634, 0.3389, 0.7624], ["Zn", 0.9025, 0.9509, 0.6412], ["Zn", 0.6255, 0.8156, 0.6094], ["O", 0.9262, 0.9037, 0.3248], ["Zn", 0.0644, 0.3097, 0.464], ["O", 0.6315, 0.2378, 0.1576], ["O", 0.2713, 0.6298, 0.1357], ["O", 0.0435, 0.3936, 0.6044], ["O", 0.6304, 0.3742, 0.9384], ["Ti", 0.2465, 0.631, 0.5416], ["Ti", 0.1894, 0.6148, 0.0031], ["O", 0.5341, 0.7288, 0.7284], ["Ti", 0.6563, 0.6558, 0.3571], ["O", 0.2213, 0.9664, 0.3922], ["O", 0.229, 0.2542, 0.4789], ["O", 0.1407, 0.2554, 0.0373], ["O", 0.1754, 0.1426, 0.2604], ["O", 0.2917, 0.367, 0.7293], ["O", 0.1176, 0.9473, 0.1932], ["O", 0.6577, 0.4843, 0.3394], ["O", 0.0627, 0.7204, 0.9981], ["O", 0.8287, 0.6372, 0.3988], ["Ti", 0.2979, 0.9956, 0.2381], ["Ti", 0.3053, 0.5372, 0.7846], ["Ti", 0.3014, 0.2581, 0.3401], ["Zn", 0.9723, 0.74, 0.3932], ["O", 0.4075, 0.9461, 0.8572], ["O", 0.4641, 0.4117, 0.1174], ["Ti", 0.9633, 0.4311, 0.7279], ["Zn", 0.8511, 0.1609, 0.7324], ["O", 0.0653, 0.3134, 0.8354], ["Ti", 0.0259, 0.3798, 0.9923], ["O", 0.7336, 0.0493, 0.3088], ["Ti", 0.2259, 0.2877, 0.8533], ["O", 0.6349, 0.6115, 0.5396], ["O", 0.8041, 0.3406, 0.5015], ["O", 0.6382, 0.8862, 0.9583], ["Ti", 0.5959, 0.1179, 0.6117], ["Zn", 0.5782, 0.1326, 0.2969], ["O", 0.6232, 0.1922, 0.4574], ["Ti", 0.1119, 0.01, 0.7892], ["O", 0.2265, 0.5554, 0.4084], ["O", 0.3223, 0.7784, 0.5077], ["Zn", 0.3799, 0.3164, 0.585], ["O", 0.9962, 0.508, 0.8883], ["O", 0.9751, 0.1604, 0.4131], ["O", 0.3889, 0.8635, 0.2324], ["O", 0.789, 0.0875, 0.5736], ["Zn", 0.8083, 0.6481, 0.5759], ["O", 0.2478, 0.3846, 0.2487], ["O", 0.4396, 0.1606, 0.6303], ["O", 0.5472, 0.9645, 0.6126], ["Ti", 0.0515, 0.0267, 0.3558], ["Zn", 0.8293, 0.9704, 0.1832], ["Ti", 0.3744, 0.0802, 0.942], ["O", 0.6814, 0.549, 0.7829], ["O", 0.7996, 0.8279, 0.5734], ["O", 0.0148, 0.4369, 0.3451], ["Zn", 0.9173, 0.633, 0.9615], ["O", 0.0126, 0.8619, 0.7723], ["O", 0.1764, 0.602, 0.6999], ["O", 0.5552, 0.3934, 0.6376], ["O", 0.235, 0.458, 0.9297], ["Zn", 0.0362, 0.8013, 0.147]]}, "run_times": ["r²SCAN and HSE06 on the channel's crystal in our DFT code (4 atoms): 11 s on 16 vCPUs (Intel Xeon).", "melt, quench and vibrations of the glass with PET-MAD, 6 runs (115 atoms): 2,276 to 3,147 s each on 4 vCPUs (AMD EPYC).", "r²SCAN relaxation of the glass in our DFT code, 6 runs (115 atoms): 285 to 706 s each on 16 vCPUs (AMD EPYC, Intel Xeon).", "levels of the glass in our DFT code, once with HSE06 and twice with dielectric-dependent PBE0, 6 runs (115 atoms): 351 to 687 s each on 16 vCPUs (AMD EPYC, Intel Xeon).", "melt and quench of the insulator on the channel with PET-MAD, 10 runs (297 atoms): 748 to 1,887 s each on 16 vCPUs (AMD EPYC, Intel Xeon).", "r²SCAN relaxation of the stack in our DFT code, 10 runs (387 atoms): 408 to 1,286 s each on 16 vCPUs (Intel Xeon)."]}